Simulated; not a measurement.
{"formula": "Ca5Au2Ga2", "space_group": "Cmce", "property": "plasma frequency and Fermi velocity", "method": {"name": "r²SCAN", "program": "The DFT code and BoltzTraP2 26.3.1", "known_error": "In our tests on 28 metals, its plasma frequencies missed the measured ones by 13% in the median and were mostly too high, most of all in the magnets Fe and FeSn, at 1.7 and 2.6 times the measured."}, "notes": ["BoltzTraP2 interpolated the bands from 3762 irreducible k-points. The sums over the Fermi surface are at 300 K, without spin–orbit coupling. The plasma frequency is Drude's, unscreened. All electrons are taken to have one mean free path λ, which isn't calculated. Correlations that make electrons heavier are left out."], "values": {"plasma_frequency_eV": 2.6, "rms_fermi_velocity_1e5_m_per_s": 3.25, "resistivity_times_mean_free_path_1e-16_ohm_m2": 25.6, "lowest_plasma_frequency_eV": 2.42, "highest_plasma_frequency_eV": 2.74, "resistivity_times_mean_free_path_along_best_axis_1e-16_ohm_m2": 23.9, "resistivity_times_mean_free_path_along_worst_axis_1e-16_ohm_m2": 29.6}, "structure": {"cell": {"a": 15.504, "b": 7.823, "c": 8.031}, "sites": [["Ca", "4a", 0, 0, 0], ["Ca", "16g", 0.1402, 0.1741, 0.3304], ["Au", "8d", 0.2007, 0, 0], ["Ga", "8f", 0, 0.1106, 0.6145]], "relaxed_in": "r²SCAN", "starting_structure": "a calculated one from the Alexandria database"}, "ground_state": {"method": "r²SCAN", "program": "dft", "energy_above_hull_meV_per_atom": 61, "magnetic_order": "none"}, "notes_on_the_results": {"notes": ["The plasma frequency is 2.74 eV along c, 2.62 along a and 2.42 along b, with a root mean square of 2.60. On their own k-mesh, these sums have 0.66 states per eV and atom at the Fermi level.", "The resistivity times λ is 23.9 × 10⁻¹⁶ Ω m² along c, 24.0 along a and 29.6 along b, with a harmonic mean of 25.6."]}, "run_times": {"this_property": ["r²SCAN single point with band energies, 15 runs (18 atoms, 90 k-points): from 20 s (bands at 36 k-points) to 3.3 min (bands at 940 k-points) on 16 vCPUs, summing to 23 min.", "BoltzTraP2, band interpolation and Boltzmann transport, 5 runs (18 atoms, 12 bands): from 2 s (207 irreducible k-points) to 9 s (1,332 irreducible k-points) on 4 vCPUs (AMD EPYC), summing to 23 s.", "BoltzTraP2, band interpolation and Boltzmann transport (18 atoms, 12 bands, 3,762 irreducible k-points): 60 s on 32 vCPUs (AMD EPYC).", "Together these used 6.8 vCPU-hours."]}}